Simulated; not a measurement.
{"formula": "RbK2Gd(AsO4)2", "space_group": "P-3m1", "property": "orbital make-up of the electronic states", "method": {"name": "r²SCAN, with Löwdin's projections of the states", "program": "our DFT code", "known_error": "In our tests on 61 crystals, our DFT code and VASP agreed within 0.05 eV on a centre and 1 point on a share nine times in ten, but another choice of orbitals often changes a share by 10 to 60% of itself, and typically moves a centre by 0.1 eV, or by 0.3 for an early metal's d and 0.7 for a metal's p."}, "notes": ["Our DFT code projects the states on free atoms' orbitals, made orthogonal by Löwdin's method, and our own script averages over energy, so counts and shares are approximate.", "A shell's centre is the mean energy of the middle 80% of its filled states, over all its element's atoms, and its marks are the means around their 10% and 90% points. Its count includes its share of the bonds, so a formally empty shell has one too.", "What a shell has below the lowest energy that is counted, as in the 2s bands of N, O and F, is left out, so its count can be short.", "r²SCAN puts Gd's filled 4f states about 3 eV too high, and its empty ones too low.", "Energies are from the valence-band top, and states are counted down to −12 eV, or −17 for Rb 4p, K 3p and As 4s. A shell may have gaps between its marks, so its centre is a mean and needn't be a level. Weight in a distant band can pull a mark far out, and the centre too.", "The shares of the highest filled and the lowest empty state are means over any states that are degenerate with them. Those within 0.3 eV can differ, since a flatter band nearby can outweigh that state.", "The rest of the states lies in shells that aren't named, such as most elements' outer s, or in no orbital, as between the atoms. At the lowest empty state it is so large that the named shells are a poor description. Most metals' empty p shells aren't projected on, so their neighbours' counts and shares take in part of that weight.", "The d shell of Gd is wide enough to take in part of the neighbours' states, so its weight in the filled states can be too high.", "These states are calculated without spin–orbit coupling, which would split Gd 4f and Rb 4p.", "The remaining notes are on the crystal's structure and ground state.", "The gap in r²SCAN is typically 20 to 30% too narrow, by our tests.", "r²SCAN can choose the wrong magnetic order, or give one to a crystal that really has none."], "caution": "The crystal's structure or ground state is in some doubt; see the notes after the results.", "values": {"filled_shells": {"Rb 4p": {"electrons_per_atom": 6.0, "centre_eV": -8.62, "lower_mark_eV": -8.7, "upper_mark_eV": -8.5}, "K 3p": {"electrons_per_atom": 6.0, "centre_eV": -11.59, "lower_mark_eV": -11.6, "upper_mark_eV": -11.5}, "Gd 5d": {"electrons_per_atom": 1.3, "centre_eV": -3.13, "lower_mark_eV": -7.0, "upper_mark_eV": -1.3}, "Gd 4f": {"electrons_per_atom": 7.1, "centre_eV": -2.31, "lower_mark_eV": -2.6, "upper_mark_eV": -1.6}, "As 4s": {"electrons_per_atom": 0.5, "centre_eV": -7.84, "lower_mark_eV": -8.2, "upper_mark_eV": -7.4}, "As 4p": {"electrons_per_atom": 1.2, "centre_eV": -4.31, "lower_mark_eV": -4.9, "upper_mark_eV": -2.6}, "O 2p": {"electrons_per_atom": 5.0, "centre_eV": -1.96, "lower_mark_eV": -5.1, "upper_mark_eV": -0.3}}, "shares_within_0.3_eV_of_the_valence_band_top_percent": {"O 2p": 96, "Gd 4f": 1, "As 4p": 1, "the rest": 2}, "shares_within_0.3_eV_of_the_conduction_band_bottom_percent": {"Gd 4f": 96, "O 2p": 1, "As 4s": 1, "the rest": 2}, "shares_of_the_highest_filled_state_percent": {"O 2p": 96, "Gd 4f": 2, "the rest": 1}, "shares_of_the_lowest_empty_state_percent": {"O 2p": 11, "As 4s": 10, "Gd 5d": 1, "the rest": 78}, "other_spins_edge_below_the_valence_band_top_eV": 0.07, "other_spins_edge_above_the_conduction_band_bottom_eV": 0.1, "top_and_bottom_have_opposite_spins": false}, "structure": {"cell": {"a": 5.909, "c": 7.663}, "sites": [["Rb", "1a", 0, 0, 0], ["K", "2d", "1/3", "2/3", 0.3064], ["Gd", "1b", 0, 0, 0.5], ["As", "2d", "1/3", "2/3", 0.7601], ["O", "2d", "1/3", "2/3", 0.9749], ["O", "6i", 0.1795, 0.8205, 0.6743]], "relaxed_in": "r²SCAN", "starting_structure": "a calculated one from the Open Quantum Materials Database"}, "ground_state": {"method": "r²SCAN", "program": "our DFT code", "energy_above_hull_meV_per_atom": 6, "magnetic_order": "ferromagnetic", "kind_of_order_is_decided_in_this_method": false}, "notes_on_the_results": {"notes": ["The highest energy at which Rb 4p holds most of the states is −8.57 eV, and the next band begins 0.35 eV above that. The highest energy at which K 3p holds most of the states is −11.52 eV, and the next band begins 2.70 eV above that.", "The remaining notes are on the crystal's structure and ground state.", "The magnetic order is undecided, since the lowest states are too close to rank with confidence.", "The gap depends on the order: in r²SCAN and on the same k-points, another state, with opposed spins and no net moment, has a gap that is 0.08 eV wider."]}, "run_times": {"this_property": ["Our DFT code, r²SCAN single point with density of states (14 atoms, 100 k-points, 968-point k-mesh for the density of states, spin-polarised): 47 s on 16 vCPUs (Intel Xeon)."]}}